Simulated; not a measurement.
{"material": "Pd(001) on TiO₂(001) (anatase structure)", "family": "metal films on oxides and halides", "design": {"metal": "Pd(001)", "substrate": "anatase(001)"}, "interface": "Pd(001) on TiO₂(001) (anatase structure)", "metal_structure": "fcc", "model": "A clean film on a clean face, at 0 K. It is strained to a common cell with at least six of its atoms to a layer, and never to a smaller one or a multiple of that, even where the two lattices match, so it usually meets the face at many different sites. The work of adhesion is the work to part them, or twice the metal's surface energy if that is less. The contact angle follows from it by the Young–Dupré equation.", "method": "r²SCAN+rVV10 with PAW at 450 eV, in the DFT code. The learned potential PET-MAD searched for the face's reconstruction and the film's placing, and DFT relaxed the lowest that it found, with the ceramic's lower half held and the film's outer layers rigid. There is no dipole correction. Each material's crystal and surface energy, and an insulator's band edges, were calculated once beforehand, and aren't among this design's timed runs.", "check_against_measurements": {"summary": "The work of adhesion was compared with published wetting, mostly read at second hand (Harding 1970, Ogino 1973, Li 1992, Gladkikh 2015, and others). Nearly all is of liquid drops, whose works were divided by 0.78, the median ratio of the liquids' measured tensions to the calculated surface energies. On 46 pairs, changes were 0.73 J/m² off, against 0.84 for predicting none, but changes of substrate alone were no better than predicting none, and Fe, Co and Ni on silica came out about 1 J/m² too low. So the least change is supported only for a change of metal. A single contact angle, fitted to all pairs, does better, at 0.60. Pairs that reacted in the laboratory were left out, though some are allowed here, such as Ti on MgO. The angle was not scored, and the height and the barrier are unchecked. Three pairs that were found later, on Y₂O₃ and BaTiO₃, were missed by 0.4 to 0.6 J/m², and leave those figures nearly as they are. Only 16 of the listed crystals were compared, so the rest are unchecked, as are films of Sb, Bi and compounds.", "properties": {"work of adhesion": {"bar": "missed, with an error in a change of 0.73 J/m² where at most 0.45 was allowed, and 73% of signs right where 80% were needed", "least_change_taken_as_resolved": "0.8 J/m²"}}, "failed": {"a work of adhesion's change between two substrates": "an error in a change of 0.68 J/m², against a bar of 0.45 and 0.60 for predicting no change"}}, "warnings": ["A barrier below about 1 eV may be no barrier at all, since r²SCAN's Fermi level stops near its own conduction edge, which lies up to 0.8 eV below HSE06's.", "There is no Hubbard U, and no spin unless the metal is a magnet, so electrons that pass to the oxide's cations are poorly described."], "work_of_adhesion_J_per_m2": 1.44, "work_to_part_J_per_m2": 1.44, "work_to_part_before_sides_relax_J_per_m2": 1.66, "work_to_part_by_PET_MAD_J_per_m2": 1.02, "given_back_as_sides_relax_J_per_m2": {"film": 0.05, "ceramic": 0.17}, "contact_angle_degrees": 108, "metal_surface_energy_J_per_m2": 2.1, "ceramic_surface_energy_mean_of_both_faces_J_per_m2": 1.35, "first_layer_above_highest_ceramic_atom_angstrom": 1.72, "first_layer_to_nearest_ceramic_atom": {"Pd–O": {"least_angstrom": 2.09, "mean_angstrom": 2.4, "film_atoms": 9, "film_atoms_near_the_least": 6, "near_means_within_angstrom": 0.35}, "Pd–Ti": {"least_angstrom": 2.51, "mean_angstrom": 2.79, "film_atoms": 9, "film_atoms_near_the_least": 5, "near_means_within_angstrom": 0.35}}, "in_the_top_angstrom_of_a_cell_of_the_bare_face": "2 O and 1 Ti", "area_angstrom2": 71.3, "film_principal_strains": [0.0227, 0.0227], "angle_as_laid_between_film_shortest_in_plane_bond_and_face_shortest_repeat_degrees": 26.6, "k_mesh": [3, 3, 1], "electron_barrier_with_HSE06_edges_eV": 0.65, "ceramic_HSE06_gap_on_its_mesh_eV": 3.67, "barrier_range_over_the_middle_atoms_eV": 0.28, "barrier_definition": "The bulk's HSE06 conduction edge, lined up on the electrostatic potential at the slab's middle atoms, less the slab's r²SCAN+rVV10 Fermi level. The range is the span of those atoms' line-ups. That span is between single sites of a thin, relaxed slab, and isn't the mean's error. In 173 test designs the innermost atoms alone moved the mean by at most about 0.25 eV.", "bulk_HSE06_and_r2SCAN_edges_seconds_on_16_CPUs": 140, "structure_relaxed_by_PET_MAD": {"cell_angstrom": [[3.776, 7.551, 0.0], [-7.551, 3.776, 0.0], [0.0, 0.0, 26.817]], "elements": ["O", "O", "O", "O", "O", "Ti", "Ti", "Ti", "Ti", "Ti", "O", "O", "O", "O", "O", "O", "O", "O", "O", "O", "Ti", "Ti", "Ti", "Ti", "Ti", "O", "O", "O", "O", "O", "O", "O", "O", "O", "O", "Ti", "Ti", "Ti", "Ti", "Ti", "O", "O", "O", "O", "O", "O", "O", "O", "O", "O", "Ti", "Ti", "Ti", "Ti", "Ti", "O", "O", "O", "O", "O", "Pd", "Pd", "Pd", "Pd", "Pd", "Pd", "Pd", "Pd", "Pd", "Pd", "Pd", "Pd", "Pd", "Pd", "Pd", "Pd", "Pd", "Pd", "Pd", "Pd", "Pd", "Pd", "Pd", "Pd", "Pd", "Pd", "Pd", "Pd", "Pd", "Pd", "Pd", "Pd", "Pd", "Pd", "Pd", "Pd"], "positions_angstrom": [[-3.775, 5.462, 5.5], [-3.775, 9.238, 5.5], [0.001, 1.686, 5.5], [0.001, 5.462, 5.5], [0.001, 9.238, 5.5], [-3.775, 3.813, 6.056], [-3.775, 7.588, 6.056], [0.001, 0.037, 6.056], [0.001, 3.813, 6.056], [0.001, 7.588, 6.056], [-1.887, 3.582, 6.418], [-1.887, 7.357, 6.418], [-5.663, 3.582, 6.418], [-5.663, 7.357, 6.418], [1.888, 7.357, 6.418], [-3.775, 3.867, 7.98], [-3.775, 7.643, 7.98], [0.0, 0.092, 7.98], [0.0, 3.867, 7.98], [0.0, 7.643, 7.98], [-1.887, 3.743, 8.373], [-1.887, 7.518, 8.373], [-5.662, 3.743, 8.373], [-5.662, 7.518, 8.373], [1.889, 7.518, 8.373], [-1.888, 5.664, 8.784], [-1.888, 9.439, 8.784], [-5.664, 5.664, 8.784], [1.888, 5.664, 8.784], [-1.888, 1.888, 8.784], [-1.896, 3.771, 10.374], [-1.886, 7.544, 10.359], [-5.678, 3.767, 10.371], [1.884, 3.773, 10.373], [1.872, 7.546, 10.36], [-1.893, 5.648, 10.763], [-1.904, 9.416, 10.764], [-5.667, 5.645, 10.762], [1.892, 5.649, 10.766], [-1.892, 1.867, 10.761], [-3.775, 5.677, 11.181], [-3.78, 9.455, 11.178], [-0.014, 1.911, 11.18], [-0.003, 5.668, 11.187], [-3.784, 1.916, 11.18], [-1.888, 5.713, 12.744], [-1.894, 9.274, 12.737], [-5.673, 5.606, 12.712], [1.885, 5.725, 12.742], [-1.895, 1.739, 12.739], [-3.795, 5.687, 13.148], [-3.777, 9.47, 13.17], [0.001, 1.895, 13.143], [-0.01, 5.686, 13.146], [-3.78, 1.861, 13.134], [-3.78, 3.693, 13.548], [-3.913, 7.482, 13.651], [-3.648, 11.299, 13.622], [-0.004, 3.77, 13.528], [-0.005, 7.508, 13.847], [-5.04, 13.217, 15.615], [-2.606, 11.893, 15.479], [-7.569, 14.411, 15.55], [-6.243, 10.697, 15.546], [-3.796, 9.39, 15.725], [-8.885, 11.885, 15.546], [-3.8, 15.732, 15.536], [-1.222, 14.458, 15.49], [-6.329, 16.911, 15.626], [-5.681, 15.059, 17.506], [-3.114, 13.811, 17.445], [-0.706, 12.533, 17.454], [-6.969, 12.558, 17.47], [-4.444, 11.308, 17.502], [-1.882, 10.027, 17.491], [-8.171, 10.008, 17.468], [-5.713, 8.766, 17.493], [-3.147, 7.482, 17.506], [-5.056, 13.17, 19.371], [-2.538, 11.912, 19.371], [-7.573, 14.429, 19.371], [-6.314, 10.653, 19.371], [-3.797, 9.395, 19.371], [-8.831, 11.912, 19.371], [-3.797, 15.687, 19.371], [-1.28, 14.429, 19.371], [-6.314, 16.946, 19.371], [-5.685, 15.058, 21.317], [-3.168, 13.8, 21.317], [-0.651, 12.541, 21.317], [-6.943, 12.541, 21.317], [-4.426, 11.282, 21.317], [-1.909, 10.024, 21.317], [-8.202, 10.024, 21.317], [-5.685, 8.765, 21.317], [-3.168, 7.507, 21.317]]}, "structure_relaxed_by_DFT": {"cell_angstrom": [[3.776, 7.551, 0.0], [-7.551, 3.776, 0.0], [0.0, 0.0, 26.817]], "elements": ["O", "O", "O", "O", "O", "Ti", "Ti", "Ti", "Ti", "Ti", "O", "O", "O", "O", "O", "O", "O", "O", "O", "O", "Ti", "Ti", "Ti", "Ti", "Ti", "O", "O", "O", "O", "O", "O", "O", "O", "O", "O", "Ti", "Ti", "Ti", "Ti", "Ti", "O", "O", "O", "O", "O", "O", "O", "O", "O", "O", "Ti", "Ti", "Ti", "Ti", "Ti", "O", "O", "O", "O", "O", "Pd", "Pd", "Pd", "Pd", "Pd", "Pd", "Pd", "Pd", "Pd", "Pd", "Pd", "Pd", "Pd", "Pd", "Pd", "Pd", "Pd", "Pd", "Pd", "Pd", "Pd", "Pd", "Pd", "Pd", "Pd", "Pd", "Pd", "Pd", "Pd", "Pd", "Pd", "Pd", "Pd", "Pd", "Pd", "Pd"], "positions_angstrom": [[-3.775, 5.462, 5.5], [-3.775, 9.238, 5.5], [0.001, 1.686, 5.5], [0.001, 5.462, 5.5], [0.001, 9.238, 5.5], [-3.775, 3.813, 6.056], [-3.775, 7.588, 6.056], [0.001, 0.037, 6.056], [0.001, 3.813, 6.056], [0.001, 7.588, 6.056], [-1.887, 3.582, 6.418], [-1.887, 7.357, 6.418], [-5.663, 3.582, 6.418], [-5.663, 7.357, 6.418], [1.888, 7.357, 6.418], [-3.775, 3.867, 7.98], [-3.775, 7.643, 7.98], [0.0, 0.092, 7.98], [0.0, 3.867, 7.98], [0.0, 7.643, 7.98], [-1.887, 3.743, 8.373], [-1.887, 7.518, 8.373], [-5.662, 3.743, 8.373], [-5.662, 7.518, 8.373], [1.889, 7.518, 8.373], [-1.888, 5.664, 8.784], [-1.888, 9.439, 8.784], [-5.664, 5.664, 8.784], [1.888, 5.664, 8.784], [-1.888, 1.888, 8.784], [-1.892, 3.768, 10.37], [-1.882, 7.541, 10.354], [-5.668, 3.765, 10.367], [1.883, 3.77, 10.367], [1.873, 7.545, 10.354], [-1.899, 5.656, 10.767], [-1.902, 9.425, 10.768], [-5.668, 5.653, 10.771], [1.893, 5.657, 10.768], [-1.886, 1.876, 10.767], [-3.774, 5.66, 11.185], [-3.78, 9.435, 11.169], [-0.011, 1.882, 11.185], [-0.006, 5.648, 11.184], [-3.778, 1.896, 11.182], [-1.893, 5.733, 12.748], [-1.894, 9.295, 12.73], [-5.668, 5.64, 12.715], [1.885, 5.762, 12.732], [-1.892, 1.773, 12.747], [-3.79, 5.664, 13.156], [-3.78, 9.428, 13.163], [0.004, 1.866, 13.153], [-0.007, 5.672, 13.129], [-3.778, 1.852, 13.127], [-3.796, 3.722, 13.529], [-3.924, 7.526, 13.628], [-3.638, 11.311, 13.624], [0.01, 3.788, 13.522], [-0.006, 7.53, 13.804], [-5.037, 13.21, 15.567], [-2.582, 11.919, 15.446], [-7.555, 14.414, 15.519], [-6.25, 10.689, 15.509], [-3.79, 9.407, 15.668], [-8.881, 11.901, 15.508], [-3.804, 15.731, 15.517], [-1.225, 14.448, 15.448], [-6.32, 16.934, 15.571], [-5.678, 15.07, 17.451], [-3.109, 13.822, 17.4], [-0.699, 12.544, 17.401], [-6.96, 12.564, 17.424], [-4.429, 11.317, 17.444], [-1.876, 10.035, 17.44], [-8.173, 10.025, 17.424], [-5.706, 8.779, 17.44], [-3.152, 7.497, 17.445], [-5.05, 13.182, 19.288], [-2.533, 11.923, 19.288], [-7.567, 14.44, 19.288], [-6.308, 10.665, 19.288], [-3.791, 9.406, 19.288], [-8.826, 11.923, 19.288], [-3.791, 15.699, 19.288], [-1.274, 14.44, 19.288], [-6.308, 16.958, 19.288], [-5.679, 15.07, 21.234], [-3.162, 13.811, 21.234], [-0.645, 12.552, 21.234], [-6.938, 12.552, 21.234], [-4.421, 11.294, 21.234], [-1.904, 10.035, 21.234], [-8.196, 10.035, 21.234], [-5.679, 8.777, 21.234], [-3.162, 7.518, 21.234]]}, "run_times": ["search of a film's placings with PET-MAD (96 atoms): 41 s on 16 vCPUs (Intel Xeon).", "r²SCAN+rVV10 relaxation of a slab, 5 runs (36 to 96 atoms): 35 to 362 s each on 16 vCPUs (AMD EPYC).", "r²SCAN+rVV10 levels of a slab (96 atoms): 58 s on 16 vCPUs (AMD EPYC)."]}